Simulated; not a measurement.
{"material": "amorphous Si₆₆Al₃₄ oxynitride with 40% N", "family": "silicate glasses and oxynitrides", "design": {"base": "Si", "second": "Al", "second_percent": 34, "third": null, "third_percent": 0, "fourth": null, "fourth_percent": 0, "nitrogen": 40}, "nominal_atomic_percent": {"Al": 13.47, "N": 24.16, "O": 36.24, "Si": 26.14}, "method": "One cell of this glass, which learned potentials quenched from the melt and DFT then relaxed. One cell's values scatter about the glass's. Springs kept the hot anions from pairing. So fast a quench leaves more disorder than a real glass has, and the composition may really crystallise or unmix. VASP then calculated the cells in r²SCAN+rVV10 at one k-point, without spin. A cell counts as relaxed if no force is over 0.15 eV/Å. A learned potential proposes how the ions follow a strain or a field, and directions in which it slides are pinned. That can leave one cell's modulus a fifth too high. The moduli are Voigt's averages, an upper bound. Neighbours are counted within 1.32 times the cation's usual distance to its three nearest anions, and their means are over the cations. The mean bond length averages each kind of bond's median. The formation energy is from the elements' crystals and molecules, whose runs had their own cutoff and k-meshes, with no correction. The electrons' responses are plain r²SCAN's. The spectrum is of independent electrons on a finer mesh, with the empty bands raised by HSE06's shift. Tauc's line is fitted where α is 30,000 to 200,000 per cm, and no gap is given where it ends well below the cells' lowest transitions. The index is at 633 nm, from ε∞ in a finite field, with that spectrum's dispersion.", "check_against_measurements": {"summary": "Against measurements on dense films and bulk glasses of oxides and oxynitrides, this method's mean error, and its root-mean-square error in a change, were: density 1% low and 5% (45 cases); Young's modulus 18% low and 21% (29 cases); index 1% high and 3% (34 cases); dielectric constant κ 3% low and 37% (76 cases); Tauc gap 13% low and 23% (31 cases, and 1 with no value). Over amorphous materials of all sorts, they were 1% high and 2% for 50 bond lengths, and 1% high and 13% for 53 coordination numbers. No formation energy or thermal conductivity was compared.", "properties": {"density": {"bar": "met", "least_change_taken_as_resolved": "12%"}, "Young's modulus": {"bar": "missed, with an error in a change of 21% (23% among films), against a bar of 11% and 64% for predicting no change", "least_change_taken_as_resolved": "26%"}, "refractive index": {"bar": "missed, with an error in a change of 4.1% among films, against a bar of 3.5% and 19% for predicting no change", "least_change_taken_as_resolved": "7%"}, "dielectric constant κ": {"bar": "missed, with an error in a change of 37% (45% among films), against a bar of 15% and 90% for predicting no change", "least_change_taken_as_resolved": "57%"}, "Tauc gap": {"bar": "missed, with an error in a change of 23%, against a bar of 9% and 39% for predicting no change", "least_change_taken_as_resolved": "26%"}, "mean bond length": {"bar": "missed, with an error in a change of 2.7% among films, against a bar of 2% and 22% for predicting no change", "least_change_taken_as_resolved": "4%"}, "mean coordination number": {"bar": "missed, with an error in a change of 13% (15% among films), against a bar of 10% and 69% for predicting no change", "least_change_taken_as_resolved": "17%"}}}, "atoms_in_the_cell": {"Al": 13, "N": 23, "O": 35, "Si": 25}, "density_g_per_cm3": 2.845, "youngs_modulus_gpa": 154.285, "mean_coordination": 4.053, "mean_bond_length_angstrom": 1.735, "formation_energy_ev_per_atom": -2.221, "static_dielectric_constant": 7.631, "refractive_index": 1.758, "tauc_gap_ev": 5.321, "bulk_modulus_gpa": 105.023, "shear_modulus_gpa": 61.46, "electronic_dielectric_constant": 3.029, "hse06_gap_between_levels_at_gamma_ev": 4.036, "failures": [], "structure_from_the_learned_potential": {"cubic_cell_side_angstrom": 10.414, "positions_angstrom": {"Al": [[2.726, 3.338, 6.438], [5.174, 7.253, 5.902], [9.159, 5.259, 5.361], [5.617, 8.238, 9.272], [10.392, 7.302, 6.771], [1.796, 1.153, 7.762], [10.38, 2.259, 5.084], [5.119, 2.876, 3.786], [9.904, 0.602, 1.01], [7.141, 8.57, 6.691], [7.678, 4.446, 2.532], [3.497, 0.892, 4.715], [8.361, 8.335, 0.868]], "N": [[3.876, 7.315, 4.649], [2.4, 3.04, 8.481], [1.576, 6.099, 3.666], [8.12, 0.725, 1.521], [1.522, 3.251, 2.99], [8.624, 6.621, 0.307], [7.888, 8.258, 2.693], [10.328, 4.057, 4.856], [3.95, 1.579, 2.95], [5.093, 9.297, 2.842], [2.651, 2.941, 0.536], [7.844, 4.885, 8.825], [2.735, 8.011, 2.043], [7.429, 0.259, 4.096], [6.707, 8.035, 4.919], [6.865, 2.916, 3.267], [8.752, 1.935, 5.778], [2.537, 4.817, 5.494], [9.449, 4.472, 1.914], [0.099, 2.273, 0.6], [5.378, 8.574, 7.39], [0.246, 4.713, 9.803], [6.57, 4.884, 1.117]], "O": [[1.594, 7.369, 6.17], [4.048, 4.998, 0.006], [5.538, 0.824, 0.93], [10.217, 8.381, 8.081], [7.254, 1.348, 9.49], [0.594, 0.443, 8.777], [4.193, 8.391, 10.157], [4.736, 10.413, 5.558], [4.896, 6.568, 2.215], [2.916, 10.298, 7.404], [4.237, 4.03, 2.51], [9.319, 7.083, 5.188], [0.605, 0.226, 2.263], [9.646, 9.463, 0.087], [5.172, 0.605, 8.212], [8.241, 9.845, 6.649], [6.166, 6.619, 9.429], [10.134, 0.142, 4.814], [7.899, 5.633, 3.892], [1.488, 2.004, 6.168], [2.193, 10.266, 4.33], [5.601, 5.765, 6.773], [0.422, 8.393, 3.403], [5.085, 2.966, 9.296], [7.825, 4.541, 6.324], [1.63, 8.716, 9.98], [7.79, 7.098, 7.307], [9.467, 2.117, 3.196], [0.587, 6.709, 1.257], [9.46, 3.152, 7.894], [4.033, 2.576, 5.309], [6.675, 2.57, 7.305], [10.019, 5.622, 7.219], [6.954, 9.183, 10.321], [3.147, 10.358, 1.03]], "Si": [[0.781, 9.944, 3.673], [3.652, 3.533, 9.716], [4.481, 10.047, 7.103], [6.685, 9.205, 3.57], [1.368, 4.523, 4.214], [8.049, 7.254, 4.07], [4.935, 5.187, 1.385], [6.982, 0.404, 0.355], [4.429, 0.244, 1.949], [9.931, 5.617, 0.743], [2.444, 6.5, 5.123], [8.171, 2.973, 6.885], [2.895, 8.825, 0.532], [9.552, 4.68, 8.486], [10.36, 3.065, 2.135], [2.977, 2.872, 2.187], [7.27, 5.725, 10.215], [7.846, 1.554, 3.005], [6.034, 1.881, 8.585], [8.549, 0.348, 5.395], [1.291, 7.297, 2.566], [0.337, 9.317, 9.228], [7.054, 5.669, 7.488], [4.135, 7.792, 3.008], [1.144, 3.182, 10.034]]}}, "structure_relaxed_by_dft": {"cubic_cell_side_angstrom": 10.414, "positions_angstrom": {"Al": [[2.744, 3.341, 6.448], [5.18, 7.254, 5.91], [9.171, 5.264, 5.373], [5.614, 8.241, 9.28], [10.398, 7.304, 6.769], [1.793, 1.159, 7.751], [10.383, 2.252, 5.074], [5.12, 2.878, 3.793], [9.906, 0.603, 1.022], [7.151, 8.571, 6.701], [7.677, 4.454, 2.531], [3.496, 0.894, 4.727], [8.357, 8.333, 0.865]], "N": [[3.886, 7.316, 4.65], [2.406, 3.037, 8.475], [1.593, 6.093, 3.661], [8.122, 0.719, 1.529], [1.527, 3.249, 2.988], [8.617, 6.619, 0.296], [7.889, 8.254, 2.691], [10.327, 4.054, 4.842], [3.954, 1.577, 2.957], [5.096, 9.289, 2.834], [2.66, 2.922, 0.531], [7.839, 4.88, 8.823], [2.727, 8.019, 2.043], [7.424, 0.262, 4.097], [6.712, 8.039, 4.923], [6.866, 2.922, 3.264], [8.744, 1.946, 5.762], [2.533, 4.816, 5.504], [9.444, 4.477, 1.91], [0.102, 2.273, 0.61], [5.38, 8.568, 7.394], [0.246, 4.708, 9.804], [6.561, 4.882, 1.112]], "O": [[1.602, 7.364, 6.171], [4.03, 4.996, 10.412], [5.539, 0.828, 0.934], [10.209, 8.383, 8.078], [7.261, 1.352, 9.495], [0.586, 0.452, 8.761], [4.185, 8.4, 10.15], [4.743, 10.412, 5.556], [4.881, 6.561, 2.21], [2.925, 10.313, 7.408], [4.238, 4.025, 2.503], [9.323, 7.088, 5.194], [0.604, 0.201, 2.265], [9.631, 9.47, 0.081], [5.184, 0.603, 8.211], [8.242, 9.853, 6.655], [6.158, 6.622, 9.434], [10.136, 0.153, 4.819], [7.898, 5.633, 3.9], [1.497, 2.008, 6.152], [2.2, 10.259, 4.338], [5.598, 5.761, 6.772], [0.424, 8.382, 3.429], [5.093, 2.971, 9.299], [7.83, 4.544, 6.323], [1.616, 8.731, 9.982], [7.789, 7.094, 7.305], [9.472, 2.112, 3.195], [0.574, 6.717, 1.263], [9.469, 3.153, 7.888], [4.041, 2.579, 5.315], [6.678, 2.571, 7.303], [10.017, 5.623, 7.212], [6.946, 9.185, 10.32], [3.146, 10.366, 1.028]], "Si": [[0.784, 9.937, 3.685], [3.651, 3.522, 9.709], [4.49, 10.043, 7.103], [6.688, 9.206, 3.566], [1.375, 4.52, 4.217], [8.051, 7.257, 4.071], [4.927, 5.182, 1.373], [6.984, 0.406, 0.362], [4.431, 0.242, 1.955], [9.924, 5.622, 0.739], [2.455, 6.494, 5.122], [8.174, 2.974, 6.88], [2.887, 8.83, 0.531], [9.554, 4.681, 8.487], [10.358, 3.074, 2.141], [2.98, 2.861, 2.186], [7.26, 5.721, 10.211], [7.844, 1.558, 3.008], [6.042, 1.884, 8.587], [8.543, 0.357, 5.396], [1.289, 7.296, 2.57], [0.325, 9.327, 9.224], [7.055, 5.662, 7.486], [4.131, 7.79, 3.006], [1.147, 3.177, 10.043]]}}, "run_times": ["melt and quench on the learned potential PET-MAD-S 1.6 (with VASP's single points, to correct its pressure), 6 runs (96 to 101 atoms): 6,258 to 6,812 s each on 4 vCPUs (AMD EPYC).", "r²SCAN+rVV10 relaxation in VASP, 6 runs (96 to 101 atoms): 165 to 304 s each on 16 vCPUs (AMD EPYC, Intel Xeon).", "r²SCAN response to a field in VASP, 4 runs (96 to 101 atoms): 549 to 2,067 s each on 16 vCPUs (Intel Xeon).", "r²SCAN+rVV10 force constants in VASP, 4 runs (96 to 101 atoms): 495 to 733 s each on 16 vCPUs (AMD EPYC, Intel Xeon).", "r²SCAN+rVV10 elastic constants in VASP, 6 runs (96 to 101 atoms): 492 to 875 s each on 16 vCPUs (AMD EPYC, Intel Xeon).", "HSE06 levels in VASP, 4 runs (96 to 101 atoms): 76 to 112 s each on 16 vCPUs (AMD EPYC, Intel Xeon).", "r²SCAN optical spectrum in VASP, 4 runs (96 to 101 atoms): 282 to 618 s each on 16 vCPUs (AMD EPYC, Intel Xeon)."]}